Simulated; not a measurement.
{"formula": "Ca6Cu2Au", "space_group": "Immm", "property": "relaxed structure and formation energy", "method": {"name": "r²SCAN", "program": "dft", "known_error": "On alloys and other crystals with few anions or none in our tests, it missed measured formation enthalpies by 0.05 eV per atom and volumes by 1.5% on average. Its competing phases and elements may have used any of our builds. Put on one zero, their energies agreed within 0.13 meV per atom in nine of ten, but about one magnetic run in fifty ended in another state."}, "notes": ["A learned potential took the relaxation's first steps, and DFT finished it. No distortion of lower symmetry was looked for, except any that an order of spins or orbitals brings, so the crystal may be unstable against one.", "The values with spin–orbit coupling rest on a further run, with no atom moved. All the others leave it out.", "The hull is built from a list of measured and predicted phases of these elements, in the same method. Most of those were relaxed by a learned potential and then loosely by DFT, which in a few left the potential's cell as it was.", "In our tests the cohesive energies of 22 transition metals missed by 0.4 eV per atom on average, and a compound carries its elements' errors in proportion.", "The states at the Fermi level are averaged over about 0.1 eV.", "A label such as Ca1 counts that element's sites, in the structure's order.", "The formation energy is relative to fcc Ca, fcc Cu and fcc Au.", "Our list of phases has no other structure of this formula, so none was compared."], "structure": {"cell": {"a": 9.775, "b": 10.064, "c": 10.471}, "sites": [["Ca", "8l", 0, 0.3084, 0.24], ["Ca", "8m", 0.1998, 0, 0.1726], ["Ca", "8n", 0.2739, 0.3228, 0], ["Cu", "4g", 0, 0.1266, 0], ["Cu", "4i", 0, 0, 0.3864], ["Au", "2b", 0, 0.5, 0.5], ["Au", "2d", 0.5, 0, 0.5]], "relaxed_in": "r²SCAN", "before_relaxation": {"source": "a calculated one from the Alexandria database", "space_group": "Immm", "cell": {"a": 9.806, "b": 10.028, "c": 10.587}, "sites": [["Ca", "8l", 0, 0.3073, 0.2412], ["Ca", "8m", 0.1992, 0, 0.1724], ["Ca", "8n", 0.2743, 0.3215, 0], ["Cu", "4g", 0, 0.1321, 0], ["Cu", "4i", 0, 0, 0.3844], ["Au", "2b", 0, 0.5, 0.5], ["Au", "2d", 0.5, 0, 0.5]]}}, "values": {"formation_energy_eV_per_atom": -0.204, "energy_above_hull_meV_per_atom": 73, "cohesive_energy_eV_per_atom": 2.84, "band_gap_eV": 0.0, "states_at_fermi_level_per_eV_per_atom": 0.8, "unenhanced_sommerfeld_coefficient_mJ_per_K2_per_mol_of_atoms": 1.9, "density_g_per_cm3": 3.64, "volume_Å3_per_atom": 28.61, "magnetic_order": "none", "formation_energy_with_spin_orbit_eV_per_atom": -0.207, "band_gap_with_spin_orbit_eV": 0.0, "states_at_fermi_level_with_spin_orbit_per_eV_per_atom": 0.8, "dimensions_of_bonding": 3, "is_polar": false, "nearest_neighbours_Å": {"Cu–Cu": 2.38, "Ca–Cu": 2.95, "Ca–Au": 3.17}, "neighbours": {"Ca1": "2 Cu at 3.11 and 3.46 Å, 2 Au at 3.17 and 3.34 Å and 9 Ca at 3.63 to 3.86 Å", "Ca2": "3 Cu (2 at 2.95 and 1 at 2.97 Å), 1 Au at 3.45 Å and 10 Ca at 3.61 to 3.91 Å", "Ca3": "3 Cu (2 at 3.08 and 1 at 3.33 Å), 2 Au at 3.22 and 3.93 Å and 9 Ca at 3.57 to 3.87 Å", "Cu1": "1 Cu at 2.55 Å and 8 Ca (4 at 2.95, 2 at 3.11 and 2 at 3.33 Å)", "Cu2": "1 Cu at 2.38 Å and 8 Ca (2 at 2.97, 4 at 3.08 and 2 at 3.46 Å)", "Au1": "12 Ca (4 at 3.34, 4 at 3.45 and 4 at 3.93 Å) [icosahedron]", "Au2": "8 Ca (4 at 3.17 and 4 at 3.22 Å) [cube]"}, "shortest_distances_of_other_pairs_Å": {"Cu–Au": 3.76}, "lowest_mixture_of_other_formulas": [{"formula": "Ca2Cu", "space_group": "Pnma", "share_of_atoms": 0.5, "formation_energy_eV_per_atom": -0.084, "structure_is_from": "the Materials Project"}, {"formula": "Ca5Au2", "space_group": "C2/c", "share_of_atoms": 0.389, "formation_energy_eV_per_atom": -0.573, "structure_is_from": "the Materials Project"}, {"formula": "CaCu", "space_group": "P2_1/m", "share_of_atoms": 0.111, "formation_energy_eV_per_atom": -0.108, "structure_is_from": "the Materials Project"}], "energy_above_that_mixture_meV_per_atom": 73}, "notes_on_the_results": {"notes": ["No lower state came from starting with parallel or opposed spins."]}, "run_times": {"relaxation_and_ground_state": ["The learned potential PET-MAD, first guess at the structure, which DFT may not use (18 atoms): 10 s on 4 vCPUs (AMD EPYC).", "r²SCAN single point, 2 runs (18 atoms): 32 s (72 k-points, light settings) and 84 s (3×3×3 k-mesh, spin-polarised) on 4 vCPUs (Intel Xeon).", "r²SCAN single point, 10 runs (18 atoms): from 11 s (192 k-points) to 54 s (72 k-points, spin-polarised, light settings) on 16 vCPUs, summing to 4.3 min.", "r²SCAN relaxation (18 atoms, 96 k-points, 5 steps): 21 s on 16 vCPUs (Intel Xeon).", "r²SCAN single point with band energies (18 atoms, 96 k-points, bands at 107 k-points): 30 s on 16 vCPUs (AMD EPYC).", "r²SCAN single point with density of states (18 atoms, 32 k-points, 256-point k-mesh for the density of states): 26 s on 16 vCPUs (Intel Xeon).", "r²SCAN+SOC single point with density of states (18 atoms, 32 k-points, 256-point k-mesh for the density of states): 74 s on 16 vCPUs (AMD EPYC).", "Together these used 2.0 vCPU-hours."]}}